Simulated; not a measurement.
{"formula": "SrCrO4", "space_group": "P2_1/c", "property": "relaxed structure and ground state", "method": {"name": "revPBE", "program": "dft", "in_general": "The crystal is relaxed with density functional theory in a plane-wave PAW code, using revPBE, a GGA functional, with spin. DFT starts from a learned potential's guess (PET-MAD or PET-OMat) where that lies near the starting structure, and from the starting structure too where the guess goes far. A few collinear magnetic orders are tried wherever a moment survives, and the relaxation keeps the starting symmetry unless such an order lowers it. All this is at 0 K, for perfectly ordered crystals, without zero-point energy, spin–orbit coupling, a Hubbard U or long-range dispersion forces."}, "values": {"volume_Å3_per_atom": 15.65, "density_g_per_cm3": 3.6, "formation_energy_eV_per_atom": -2.302, "band_gap_eV": 2.77, "least_direct_gap_eV": 2.79, "magnetic_order": "none"}, "structure": {"cell": {"a": 6.914, "b": 7.595, "c": 8.82, "beta": 125.81}, "sites": [["Sr", "4e", 0.1854, 0.1536, 0.278], ["Cr", "4e", 0.3064, 0.661, 0.1964], ["O", "4e", 0.123, 0.6659, 0.6181], ["O", "4e", 0.189, 0.5051, 0.2518], ["O", "4e", 0.3344, 0.5942, 0.0317], ["O", "4e", 0.4209, 0.2135, 0.1236]], "relaxed_in": "revPBE", "starting_structure": "a measured one from the Crystallography Open Database", "before_relaxation": {"space_group": "P2_1/c", "cell": {"a": 6.741, "b": 7.375, "c": 8.591, "beta": 126.77}, "sites": [["Sr", "4e", 0.1699, 0.159, 0.2719], ["Cr", "4e", 0.3108, 0.6649, 0.1977], ["O", "4e", 0.1177, 0.6627, 0.6201], ["O", "4e", 0.2022, 0.5055, 0.2584], ["O", "4e", 0.3275, 0.6012, 0.0256], ["O", "4e", 0.4105, 0.2179, 0.1224]]}}, "measured": ["Measured at an unlisted temperature: a = 6.741 Å, b = 7.375 Å, c = 8.591 Å and β = 126.77° (Effenberger and Pertlik, Zeitschrift für Kristallographie, 1986; COD 9014695). The relaxed volume is 9.8% larger. In the measured cell, the relaxed fractional coordinates put every atom within 0.10 Å of its measured place."], "notes_on_the_results": {"notes": ["Relaxed SrCrO₄: space group P2_1/c, 24 atoms in the primitive cell, 15.65 Å³ per atom, 3.60 g/cm³", "Neighbours: Sr has 9 O at 2.63 to 3.09 Å [1 more O at 3.54 Å]. Cr has 4 O (2 at 1.65, 1 at 1.66 and 1 at 1.67 Å) [CrO₄ tetrahedron, angles 105 to 112°]. O1 has 1 Cr at 1.67 Å and 3 Sr (1 at 2.71, 1 at 2.84 and 1 at 3.09 Å). O2 has 1 Cr at 1.66 Å and 2 Sr at 2.68 and 2.69 Å. O3 has 1 Cr at 1.65 Å and 2 Sr at 2.63 and 2.74 Å. O4 has 1 Cr at 1.65 Å and 2 Sr at 2.67 and 2.70 Å. The shortest Sr–Cr distance is 3.39 Å.", "Formation energy: −2.302 eV per atom, from fcc Sr (space group Fm-3m, ferromagnetic in revPBE, unlike the real metal), antiferromagnetic bcc Cr (space group Im-3m) and O₂ molecules.", "Magnetism: no moments survive from a start with parallel spins.", "Band gap (revPBE): 2.77 eV, indirect, from the zone-boundary point k = (0.5, 0, 0) to a point near k = (0.11, 0.08, 0.22). The least direct gap is 2.79 eV, at Γ. Here k is in the reciprocal axes of the conventional cell."]}, "run_times": {"this_calculation": ["The learned potential PET-OMat, first guess at the structure, which DFT may not use (24 atoms): 11 s on 4 vCPUs (AMD EPYC).", "revPBE single point (24 atoms, 36 k-points, spin-polarised): 17 s on 4 vCPUs (AMD EPYC).", "revPBE single point (24 atoms, 120 k-points): 11 s on 16 vCPUs (AMD EPYC).", "revPBE relaxation (24 atoms, 36 k-points, 10 steps): 9 s on 16 vCPUs (AMD EPYC).", "revPBE single point with band energies (24 atoms, 24 k-points, bands at 74 k-points): 10 s on 16 vCPUs (AMD EPYC).", "revPBE single point with band energies (24 atoms, 24 k-points, bands at 35 k-points): 45 s on 4 vCPUs (Intel Xeon).", "Together these used 13 vCPU-minutes."]}}